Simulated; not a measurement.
{"series": "Pairs of H in oxygen vacancies in amorphous In–Ga–Zn oxides in which Zn is 1/2 of the cations", "what_changes": "how much of the rest is Ga, in place of In, and the rate of cooling where the members' names differ in it", "about": "These values are gathered from the members' own records, and the series may have further members that aren't given here. A pair of members is compared in the methods that have both. The methods disagree on it if two put it in opposite orders, each by more than any stated margin, and it's otherwise too close to tell if one is within that margin. Signs are counted likewise. A percentage is null where the mean size is within the margin. Agreement between methods doesn't show that they're right.", "quantities": [{"quantity": "the share of sites that aren't at charge +2 with the Fermi level at the conduction edge, before any hop, in %", "methods_and_checks": ["Plane-wave PAW DFT, in periodic amorphous cells of about 72 metal atoms that a learned potential quenched and r²SCAN relaxed. r²SCAN found the structures, and the hybrids are single points there. DD-PBE0 has 1/ε∞ of exact exchange, and HISS is a double range-separated hybrid. \"HSE06, relaxed\" is no single point, but has each structure converged again in HSE06. At each charge DFT relaxed starting structures about the site, and for a full shell that stayed there a learned potential proposed more. The lowest form at the site was taken, which needn't be the lowest in the cell. Where hops were searched, it then settled, step by step, into any lower minimum that it reaches with its electrons kept, either over less than 0.2 eV or, if that minimum is no hop away, by a way no higher than its lowest hop. Values are for the settled form unless they say otherwise. At charge 0 only forms with both H on metals were searched, and others may lie lower. At +2, which was searched less widely, the pair is H₂, or one H on metal with a hydroxyl near it. A formation energy has the Fermi level at the conduction edge, counts O from ½O₂ and H from ½H₂ at rest, and has Kumagai and Oba's correction for a charge's images. A level (q/q′) is the Fermi level at which those charges tie. Levels are counted from the same method's conduction edge in the perfect cell, with its atoms at rest, so a negative one is in the gap and a positive one in the band. A site that traps nothing in r²SCAN counts as a donor in the hybrids too, in which no search was made. From each method's conduction edge, 29 levels lay on average 0.57 eV higher in r²SCAN than in the RPA with G₀W₀'s edge, and 0.40 higher in HSE06 (19 and 14% of G₀W₀'s gap). DD-PBE0's and HISS's differed from the RPA's by 2 and 5% of it (root mean squares), though their gaps are 17% wider. In a larger sample r²SCAN's offset from the RPA was about 60% greater in Ga₂O₃ than in In-rich films, and HSE06's 35% (from seven and eight levels), so both probably understate a fall in levels with Ga. Shallow forms may ionise in a larger cell, and are commonest in films with little Ga. We found no measured thermodynamic level or formation energy of this defect in an amorphous film, so those and their trends with composition are unchecked. HSE06's gap of amorphous InGaZnO₄ is 21% under measured ones, and DD-PBE0's and HISS's are 8 to 9% over."], "members": [{"member": "In:Ga:Zn = 1:0:1, cooled at 10 K/ps", "note": "Of 7 sites.", "r²SCAN": 0.0, "HSE06": 0.0, "DD-PBE0": 0.0, "HISS": 0.0}, {"member": "In:Ga:Zn = 5:1:6, cooled at 10 K/ps", "note": "Of 7 sites.", "r²SCAN": 0.0, "HSE06": 0.0, "DD-PBE0": 0.0, "HISS": 0.0}, {"member": "In:Ga:Zn = 2:1:3, cooled at 10 K/ps", "note": "Of 7 sites.", "r²SCAN": 0.0, "HSE06": 0.0, "DD-PBE0": 0.0, "HISS": 0.0}, {"member": "In:Ga:Zn = 1:1:2, cooled at 30 K/ps", "note": "Of 8 sites.", "r²SCAN": 0.0, "HSE06": 12.0, "DD-PBE0": 62.0, "HISS": 50.0}, {"member": "In:Ga:Zn = 0:1:1, cooled at 10 K/ps", "note": "Of 8 sites.", "r²SCAN": 38.0, "HSE06": 62.0, "DD-PBE0": 100.0, "HISS": 88.0}], "agreement": {"margin": 26.0, "all methods": {"on_each_member's_sign": {"agree": 1, "disagree": 0, "too_close_to_tell": 4}, "on_each_pair's_order": {"agree": 4, "disagree": 0, "too_close_to_tell": 6}}, "HSE06 against r²SCAN": {"on_each_member's_sign": {"agree": 1, "disagree": 0, "too_close_to_tell": 4}, "on_each_pair's_order": {"agree": 4, "disagree": 0, "too_close_to_tell": 6}, "mean_difference": 7.2, "mean_absolute_difference_as_percent_of_the_mean_size": null, "mean_absolute_difference_in_changes_between_members_as_percent_of_their_mean_size": null}, "DD-PBE0 against r²SCAN": {"on_each_member's_sign": {"agree": 1, "disagree": 0, "too_close_to_tell": 4}, "on_each_pair's_order": {"agree": 4, "disagree": 0, "too_close_to_tell": 6}, "mean_difference": 24.8, "mean_absolute_difference_as_percent_of_the_mean_size": null, "mean_absolute_difference_in_changes_between_members_as_percent_of_their_mean_size": null}, "HISS against r²SCAN": {"on_each_member's_sign": {"agree": 1, "disagree": 0, "too_close_to_tell": 4}, "on_each_pair's_order": {"agree": 4, "disagree": 0, "too_close_to_tell": 6}, "mean_difference": 20.0, "mean_absolute_difference_as_percent_of_the_mean_size": null, "mean_absolute_difference_in_changes_between_members_as_percent_of_their_mean_size": null}}}, {"quantity": "the mean over sites of the level (+2/0) from the conduction edge, in eV", "methods_and_checks": ["Plane-wave PAW DFT, in periodic amorphous cells of about 72 metal atoms that a learned potential quenched and r²SCAN relaxed. r²SCAN found the structures, and the hybrids are single points there. DD-PBE0 has 1/ε∞ of exact exchange, and HISS is a double range-separated hybrid. \"HSE06, relaxed\" is no single point, but has each structure converged again in HSE06. At each charge DFT relaxed starting structures about the site, and for a full shell that stayed there a learned potential proposed more. The lowest form at the site was taken, which needn't be the lowest in the cell. Where hops were searched, it then settled, step by step, into any lower minimum that it reaches with its electrons kept, either over less than 0.2 eV or, if that minimum is no hop away, by a way no higher than its lowest hop. Values are for the settled form unless they say otherwise. At charge 0 only forms with both H on metals were searched, and others may lie lower. At +2, which was searched less widely, the pair is H₂, or one H on metal with a hydroxyl near it. A formation energy has the Fermi level at the conduction edge, counts O from ½O₂ and H from ½H₂ at rest, and has Kumagai and Oba's correction for a charge's images. A level (q/q′) is the Fermi level at which those charges tie. Levels are counted from the same method's conduction edge in the perfect cell, with its atoms at rest, so a negative one is in the gap and a positive one in the band. A site that has no such form, as one that traps nothing, has no value. Two sites of a cell that give the same values, as where they lead to one form, count once. The methods share their sites, so they can agree on a difference that is only the sites' scatter, and the margin is only about one standard error of a difference. From each method's conduction edge, 29 levels lay on average 0.57 eV higher in r²SCAN than in the RPA with G₀W₀'s edge, and 0.40 higher in HSE06 (19 and 14% of G₀W₀'s gap). DD-PBE0's and HISS's differed from the RPA's by 2 and 5% of it (root mean squares), though their gaps are 17% wider. In a larger sample r²SCAN's offset from the RPA was about 60% greater in Ga₂O₃ than in In-rich films, and HSE06's 35% (from seven and eight levels), so both probably understate a fall in levels with Ga. Shallow forms may ionise in a larger cell, and are commonest in films with little Ga. We found no measured thermodynamic level or formation energy of this defect in an amorphous film, so those and their trends with composition are unchecked. HSE06's gap of amorphous InGaZnO₄ is 21% under measured ones, and DD-PBE0's and HISS's are 8 to 9% over."], "members": [{"member": "In:Ga:Zn = 1:0:1, cooled at 10 K/ps", "note": "Over 7 of 7 sites, with a standard error of about 0.10.", "r²SCAN": 1.21, "HSE06": 1.07, "DD-PBE0": 0.77, "HISS": 0.73}, {"member": "In:Ga:Zn = 5:1:6, cooled at 10 K/ps", "note": "Over 7 of 7 sites, with a standard error of about 0.09. At 1 of those 7 sites it rests on a form that is shallow in r²SCAN, with a filled level over the conduction edge or within 0.3 eV of it, and half or more of such forms ionised in a larger cell.", "r²SCAN": 0.94, "HSE06": 0.81, "DD-PBE0": 0.49, "HISS": 0.48, "HSE06, relaxed": 0.77}, {"member": "In:Ga:Zn = 2:1:3, cooled at 10 K/ps", "note": "Over 7 of 7 sites, with a standard error of about 0.07.", "r²SCAN": 0.87, "HSE06": 0.74, "DD-PBE0": 0.39, "HISS": 0.39, "HSE06, relaxed": 0.7}, {"member": "In:Ga:Zn = 1:1:2, cooled at 30 K/ps", "note": "Over 8 of 8 sites, with a standard error of about 0.08.", "r²SCAN": 0.57, "HSE06": 0.36, "DD-PBE0": -0.06, "HISS": -0.03, "HSE06, relaxed": 0.33}, {"member": "In:Ga:Zn = 0:1:1, cooled at 10 K/ps", "note": "Over 8 of 8 sites, with a standard error of about 0.10.", "r²SCAN": 0.2, "HSE06": -0.03, "DD-PBE0": -0.55, "HISS": -0.4, "HSE06, relaxed": -0.05}], "agreement": {"margin": 0.14, "all methods": {"on_each_member's_sign": {"agree": 3, "disagree": 1, "too_close_to_tell": 1}, "on_each_pair's_order": {"agree": 9, "disagree": 0, "too_close_to_tell": 1}}, "HSE06 against r²SCAN": {"on_each_member's_sign": {"agree": 4, "disagree": 0, "too_close_to_tell": 1}, "on_each_pair's_order": {"agree": 9, "disagree": 0, "too_close_to_tell": 1}, "mean_difference": -0.168, "mean_absolute_difference_as_percent_of_the_mean_size": 22.2, "mean_absolute_difference_in_changes_between_members_as_percent_of_their_mean_size": 11.7}, "DD-PBE0 against r²SCAN": {"on_each_member's_sign": {"agree": 3, "disagree": 1, "too_close_to_tell": 1}, "on_each_pair's_order": {"agree": 9, "disagree": 0, "too_close_to_tell": 1}, "mean_difference": -0.55, "mean_absolute_difference_as_percent_of_the_mean_size": 72.6, "mean_absolute_difference_in_changes_between_members_as_percent_of_their_mean_size": 33.5}, "HISS against r²SCAN": {"on_each_member's_sign": {"agree": 3, "disagree": 1, "too_close_to_tell": 1}, "on_each_pair's_order": {"agree": 9, "disagree": 0, "too_close_to_tell": 1}, "mean_difference": -0.524, "mean_absolute_difference_as_percent_of_the_mean_size": 69.1, "mean_absolute_difference_in_changes_between_members_as_percent_of_their_mean_size": 16.7}, "HSE06, relaxed against r²SCAN": {"on_each_member's_sign": {"agree": 3, "disagree": 0, "too_close_to_tell": 1}, "on_each_pair's_order": {"agree": 5, "disagree": 0, "too_close_to_tell": 1}, "mean_difference": -0.207, "mean_absolute_difference_as_percent_of_the_mean_size": 32.2, "mean_absolute_difference_in_changes_between_members_as_percent_of_their_mean_size": 12.3}}}, {"quantity": "the mean over sites of the level (+2/0) from the conduction edge once each charge has made the most downhill of its lowest few hops, if any, in eV", "methods_and_checks": ["Plane-wave PAW DFT, in periodic amorphous cells of about 72 metal atoms that a learned potential quenched and r²SCAN relaxed. r²SCAN found the structures, and the hybrids are single points there. DD-PBE0 has 1/ε∞ of exact exchange, and HISS is a double range-separated hybrid. \"HSE06, relaxed\" is no single point, but has each structure converged again in HSE06. At each charge DFT relaxed starting structures about the site, and for a full shell that stayed there a learned potential proposed more. The lowest form at the site was taken, which needn't be the lowest in the cell. Where hops were searched, it then settled, step by step, into any lower minimum that it reaches with its electrons kept, either over less than 0.2 eV or, if that minimum is no hop away, by a way no higher than its lowest hop. Values are for the settled form unless they say otherwise. At charge 0 only forms with both H on metals were searched, and others may lie lower. At +2, which was searched less widely, the pair is H₂, or one H on metal with a hydroxyl near it. A formation energy has the Fermi level at the conduction edge, counts O from ½O₂ and H from ½H₂ at rest, and has Kumagai and Oba's correction for a charge's images. A level (q/q′) is the Fermi level at which those charges tie. Levels are counted from the same method's conduction edge in the perfect cell, with its atoms at rest, so a negative one is in the gap and a positive one in the band. A site that has no such form, as one that traps nothing, has no value. Two sites of a cell that give the same values, as where they lead to one form, count once. The methods share their sites, so they can agree on a difference that is only the sites' scatter, and the margin is only about one standard error of a difference. From each method's conduction edge, 29 levels lay on average 0.57 eV higher in r²SCAN than in the RPA with G₀W₀'s edge, and 0.40 higher in HSE06 (19 and 14% of G₀W₀'s gap). DD-PBE0's and HISS's differed from the RPA's by 2 and 5% of it (root mean squares), though their gaps are 17% wider. In a larger sample r²SCAN's offset from the RPA was about 60% greater in Ga₂O₃ than in In-rich films, and HSE06's 35% (from seven and eight levels), so both probably understate a fall in levels with Ga. Shallow forms may ionise in a larger cell, and are commonest in films with little Ga. We found no measured thermodynamic level or formation energy of this defect in an amorphous film, so those and their trends with composition are unchecked. HSE06's gap of amorphous InGaZnO₄ is 21% under measured ones, and DD-PBE0's and HISS's are 8 to 9% over."], "members": [{"member": "In:Ga:Zn = 1:0:1, cooled at 10 K/ps", "note": "Over 7 of 7 sites, with a standard error of about 0.13.", "r²SCAN": 1.03, "HSE06": 0.89, "DD-PBE0": 0.6, "HISS": 0.57}, {"member": "In:Ga:Zn = 5:1:6, cooled at 10 K/ps", "note": "Over 7 of 7 sites, with a standard error of about 0.11. At 1 of those 7 sites it rests on a form that is shallow in r²SCAN, with a filled level over the conduction edge or within 0.3 eV of it, and half or more of such forms ionised in a larger cell.", "r²SCAN": 0.89, "HSE06": 0.75, "DD-PBE0": 0.43, "HISS": 0.41, "HSE06, relaxed": 0.72}, {"member": "In:Ga:Zn = 2:1:3, cooled at 10 K/ps", "note": "Over 7 of 7 sites, with a standard error of about 0.07.", "r²SCAN": 0.85, "HSE06": 0.71, "DD-PBE0": 0.37, "HISS": 0.38, "HSE06, relaxed": 0.68}, {"member": "In:Ga:Zn = 1:1:2, cooled at 30 K/ps", "note": "Over 8 of 8 sites, with a standard error of about 0.09.", "r²SCAN": 0.49, "HSE06": 0.27, "DD-PBE0": -0.14, "HISS": -0.06, "HSE06, relaxed": 0.24}, {"member": "In:Ga:Zn = 0:1:1, cooled at 10 K/ps", "note": "Over 8 of 8 sites, with a standard error of about 0.07.", "r²SCAN": 0.1, "HSE06": -0.15, "DD-PBE0": -0.66, "HISS": -0.49, "HSE06, relaxed": -0.16}], "agreement": {"margin": 0.18, "all methods": {"on_each_member's_sign": {"agree": 3, "disagree": 0, "too_close_to_tell": 2}, "on_each_pair's_order": {"agree": 7, "disagree": 0, "too_close_to_tell": 3}}, "HSE06 against r²SCAN": {"on_each_member's_sign": {"agree": 4, "disagree": 0, "too_close_to_tell": 1}, "on_each_pair's_order": {"agree": 7, "disagree": 0, "too_close_to_tell": 3}, "mean_difference": -0.178, "mean_absolute_difference_as_percent_of_the_mean_size": 26.5, "mean_absolute_difference_in_changes_between_members_as_percent_of_their_mean_size": 13.3}, "DD-PBE0 against r²SCAN": {"on_each_member's_sign": {"agree": 3, "disagree": 0, "too_close_to_tell": 2}, "on_each_pair's_order": {"agree": 7, "disagree": 0, "too_close_to_tell": 3}, "mean_difference": -0.552, "mean_absolute_difference_as_percent_of_the_mean_size": 82.1, "mean_absolute_difference_in_changes_between_members_as_percent_of_their_mean_size": 36.7}, "HISS against r²SCAN": {"on_each_member's_sign": {"agree": 3, "disagree": 0, "too_close_to_tell": 2}, "on_each_pair's_order": {"agree": 7, "disagree": 0, "too_close_to_tell": 3}, "mean_difference": -0.51, "mean_absolute_difference_as_percent_of_the_mean_size": 75.9, "mean_absolute_difference_in_changes_between_members_as_percent_of_their_mean_size": 15.0}, "HSE06, relaxed against r²SCAN": {"on_each_member's_sign": {"agree": 3, "disagree": 0, "too_close_to_tell": 1}, "on_each_pair's_order": {"agree": 5, "disagree": 0, "too_close_to_tell": 1}, "mean_difference": -0.212, "mean_absolute_difference_as_percent_of_the_mean_size": 36.5, "mean_absolute_difference_in_changes_between_members_as_percent_of_their_mean_size": 12.8}}}, {"quantity": "the mean over sites of the formation energy at charge +2, in eV", "methods_and_checks": ["Plane-wave PAW DFT, in periodic amorphous cells of about 72 metal atoms that a learned potential quenched and r²SCAN relaxed. r²SCAN found the structures, and the hybrids are single points there. DD-PBE0 has 1/ε∞ of exact exchange, and HISS is a double range-separated hybrid. \"HSE06, relaxed\" is no single point, but has each structure converged again in HSE06. At each charge DFT relaxed starting structures about the site, and for a full shell that stayed there a learned potential proposed more. The lowest form at the site was taken, which needn't be the lowest in the cell. Where hops were searched, it then settled, step by step, into any lower minimum that it reaches with its electrons kept, either over less than 0.2 eV or, if that minimum is no hop away, by a way no higher than its lowest hop. Values are for the settled form unless they say otherwise. At charge 0 only forms with both H on metals were searched, and others may lie lower. At +2, which was searched less widely, the pair is H₂, or one H on metal with a hydroxyl near it. A formation energy has the Fermi level at the conduction edge, counts O from ½O₂ and H from ½H₂ at rest, and has Kumagai and Oba's correction for a charge's images. A level (q/q′) is the Fermi level at which those charges tie. Levels are counted from the same method's conduction edge in the perfect cell, with its atoms at rest, so a negative one is in the gap and a positive one in the band. A site that has no such form, as one that traps nothing, has no value. Two sites of a cell that give the same values, as where they lead to one form, count once. The methods share their sites, so they can agree on a difference that is only the sites' scatter, and the margin is only about one standard error of a difference. From each method's conduction edge, 29 levels lay on average 0.57 eV higher in r²SCAN than in the RPA with G₀W₀'s edge, and 0.40 higher in HSE06 (19 and 14% of G₀W₀'s gap). DD-PBE0's and HISS's differed from the RPA's by 2 and 5% of it (root mean squares), though their gaps are 17% wider. In a larger sample r²SCAN's offset from the RPA was about 60% greater in Ga₂O₃ than in In-rich films, and HSE06's 35% (from seven and eight levels), so both probably understate a fall in levels with Ga. Shallow forms may ionise in a larger cell, and are commonest in films with little Ga. We found no measured thermodynamic level or formation energy of this defect in an amorphous film, so those and their trends with composition are unchecked. HSE06's gap of amorphous InGaZnO₄ is 21% under measured ones, and DD-PBE0's and HISS's are 8 to 9% over."], "members": [{"member": "In:Ga:Zn = 1:0:1, cooled at 10 K/ps", "note": "Over 6 of 7 sites, with a standard error of about 0.09.", "r²SCAN": 1.6, "HSE06": 1.74, "DD-PBE0": 2.33, "HISS": 2.7, "HSE06, relaxed": 1.79}, {"member": "In:Ga:Zn = 5:1:6, cooled at 10 K/ps", "note": "Over 7 of 7 sites, with a standard error of about 0.20.", "r²SCAN": 1.63, "HSE06": 1.74, "DD-PBE0": 2.39, "HISS": 2.62, "HSE06, relaxed": 1.81}, {"member": "In:Ga:Zn = 2:1:3, cooled at 10 K/ps", "note": "Over 7 of 7 sites, with a standard error of about 0.21.", "r²SCAN": 2.15, "HSE06": 2.27, "DD-PBE0": 2.96, "HISS": 3.13, "HSE06, relaxed": 2.33}, {"member": "In:Ga:Zn = 1:1:2, cooled at 30 K/ps", "note": "Over 8 of 8 sites, with a standard error of about 0.08.", "r²SCAN": 2.57, "HSE06": 2.82, "DD-PBE0": 3.67, "HISS": 3.74, "HSE06, relaxed": 2.88}, {"member": "In:Ga:Zn = 0:1:1, cooled at 10 K/ps", "note": "Over 8 of 8 sites, with a standard error of about 0.19.", "r²SCAN": 3.64, "HSE06": 4.08, "DD-PBE0": 5.17, "HISS": 5.07, "HSE06, relaxed": 4.11}], "agreement": {"margin": 0.3, "all methods": {"on_each_member's_sign": {"agree": 5, "disagree": 0}, "on_each_pair's_order": {"agree": 9, "disagree": 0, "too_close_to_tell": 1}}, "HSE06 against r²SCAN": {"on_each_member's_sign": {"agree": 5, "disagree": 0}, "on_each_pair's_order": {"agree": 9, "disagree": 0, "too_close_to_tell": 1}, "mean_difference": 0.212, "mean_absolute_difference_as_percent_of_the_mean_size": 9.1, "mean_absolute_difference_in_changes_between_members_as_percent_of_their_mean_size": 15.7}, "DD-PBE0 against r²SCAN": {"on_each_member's_sign": {"agree": 5, "disagree": 0}, "on_each_pair's_order": {"agree": 9, "disagree": 0, "too_close_to_tell": 1}, "mean_difference": 0.986, "mean_absolute_difference_as_percent_of_the_mean_size": 42.5, "mean_absolute_difference_in_changes_between_members_as_percent_of_their_mean_size": 38.6}, "HISS against r²SCAN": {"on_each_member's_sign": {"agree": 5, "disagree": 0}, "on_each_pair's_order": {"agree": 9, "disagree": 0, "too_close_to_tell": 1}, "mean_difference": 1.13, "mean_absolute_difference_as_percent_of_the_mean_size": 48.9, "mean_absolute_difference_in_changes_between_members_as_percent_of_their_mean_size": 21.5}, "HSE06, relaxed against r²SCAN": {"on_each_member's_sign": {"agree": 5, "disagree": 0}, "on_each_pair's_order": {"agree": 9, "disagree": 0, "too_close_to_tell": 1}, "mean_difference": 0.266, "mean_absolute_difference_as_percent_of_the_mean_size": 11.5, "mean_absolute_difference_in_changes_between_members_as_percent_of_their_mean_size": 14.1}}}, {"quantity": "the mean over sites of the formation energy at charge 0, in eV", "methods_and_checks": ["Plane-wave PAW DFT, in periodic amorphous cells of about 72 metal atoms that a learned potential quenched and r²SCAN relaxed. r²SCAN found the structures, and the hybrids are single points there. DD-PBE0 has 1/ε∞ of exact exchange, and HISS is a double range-separated hybrid. \"HSE06, relaxed\" is no single point, but has each structure converged again in HSE06. At each charge DFT relaxed starting structures about the site, and for a full shell that stayed there a learned potential proposed more. The lowest form at the site was taken, which needn't be the lowest in the cell. Where hops were searched, it then settled, step by step, into any lower minimum that it reaches with its electrons kept, either over less than 0.2 eV or, if that minimum is no hop away, by a way no higher than its lowest hop. Values are for the settled form unless they say otherwise. At charge 0 only forms with both H on metals were searched, and others may lie lower. At +2, which was searched less widely, the pair is H₂, or one H on metal with a hydroxyl near it. A formation energy has the Fermi level at the conduction edge, counts O from ½O₂ and H from ½H₂ at rest, and has Kumagai and Oba's correction for a charge's images. A level (q/q′) is the Fermi level at which those charges tie. Levels are counted from the same method's conduction edge in the perfect cell, with its atoms at rest, so a negative one is in the gap and a positive one in the band. A site that has no such form, as one that traps nothing, has no value. Two sites of a cell that give the same values, as where they lead to one form, count once. The methods share their sites, so they can agree on a difference that is only the sites' scatter, and the margin is only about one standard error of a difference. From each method's conduction edge, 29 levels lay on average 0.57 eV higher in r²SCAN than in the RPA with G₀W₀'s edge, and 0.40 higher in HSE06 (19 and 14% of G₀W₀'s gap). DD-PBE0's and HISS's differed from the RPA's by 2 and 5% of it (root mean squares), though their gaps are 17% wider. In a larger sample r²SCAN's offset from the RPA was about 60% greater in Ga₂O₃ than in In-rich films, and HSE06's 35% (from seven and eight levels), so both probably understate a fall in levels with Ga. Shallow forms may ionise in a larger cell, and are commonest in films with little Ga. We found no measured thermodynamic level or formation energy of this defect in an amorphous film, so those and their trends with composition are unchecked. HSE06's gap of amorphous InGaZnO₄ is 21% under measured ones, and DD-PBE0's and HISS's are 8 to 9% over."], "members": [{"member": "In:Ga:Zn = 1:0:1, cooled at 10 K/ps", "note": "Over 6 of 7 sites, with a standard error of about 0.20.", "r²SCAN": 4.07, "HSE06": 3.91, "DD-PBE0": 3.91, "HISS": 4.17, "HSE06, relaxed": 3.91}, {"member": "In:Ga:Zn = 5:1:6, cooled at 10 K/ps", "note": "Over 7 of 7 sites, with a standard error of about 0.12. At 1 of those 7 sites it rests on a form that is shallow in r²SCAN, with a filled level over the conduction edge or within 0.3 eV of it, and half or more of such forms ionised in a larger cell.", "r²SCAN": 3.51, "HSE06": 3.36, "DD-PBE0": 3.37, "HISS": 3.58, "HSE06, relaxed": 3.36}, {"member": "In:Ga:Zn = 2:1:3, cooled at 10 K/ps", "note": "Over 7 of 7 sites, with a standard error of about 0.19.", "r²SCAN": 3.89, "HSE06": 3.74, "DD-PBE0": 3.74, "HISS": 3.91, "HSE06, relaxed": 3.73}, {"member": "In:Ga:Zn = 1:1:2, cooled at 30 K/ps", "note": "Over 8 of 8 sites, with a standard error of about 0.11.", "r²SCAN": 3.72, "HSE06": 3.54, "DD-PBE0": 3.54, "HISS": 3.68, "HSE06, relaxed": 3.54}, {"member": "In:Ga:Zn = 0:1:1, cooled at 10 K/ps", "note": "Over 8 of 8 sites, with a standard error of about 0.14.", "r²SCAN": 4.05, "HSE06": 4.02, "DD-PBE0": 4.06, "HISS": 4.27, "HSE06, relaxed": 4.01}], "agreement": {"margin": 0.28, "all methods": {"on_each_member's_sign": {"agree": 5, "disagree": 0}, "on_each_pair's_order": {"agree": 5, "disagree": 0, "too_close_to_tell": 5}}, "HSE06 against r²SCAN": {"on_each_member's_sign": {"agree": 5, "disagree": 0}, "on_each_pair's_order": {"agree": 5, "disagree": 0, "too_close_to_tell": 5}, "mean_difference": -0.134, "mean_absolute_difference_as_percent_of_the_mean_size": 3.5, "mean_absolute_difference_in_changes_between_members_as_percent_of_their_mean_size": 21.4}, "DD-PBE0 against r²SCAN": {"on_each_member's_sign": {"agree": 5, "disagree": 0}, "on_each_pair's_order": {"agree": 5, "disagree": 0, "too_close_to_tell": 5}, "mean_difference": -0.124, "mean_absolute_difference_as_percent_of_the_mean_size": 3.3, "mean_absolute_difference_in_changes_between_members_as_percent_of_their_mean_size": 27.6}, "HISS against r²SCAN": {"on_each_member's_sign": {"agree": 5, "disagree": 0}, "on_each_pair's_order": {"agree": 5, "disagree": 0, "too_close_to_tell": 5}, "mean_difference": 0.074, "mean_absolute_difference_as_percent_of_the_mean_size": 2.3, "mean_absolute_difference_in_changes_between_members_as_percent_of_their_mean_size": 41.4}, "HSE06, relaxed against r²SCAN": {"on_each_member's_sign": {"agree": 5, "disagree": 0}, "on_each_pair's_order": {"agree": 5, "disagree": 0, "too_close_to_tell": 5}, "mean_difference": -0.138, "mean_absolute_difference_as_percent_of_the_mean_size": 3.6, "mean_absolute_difference_in_changes_between_members_as_percent_of_their_mean_size": 20.0}}}, {"quantity": "the mean over sites of the energy of filling the same site's vacancy from H₂, from charge 0 to 0, for each H and with electrons at the conduction edge, in eV", "methods_and_checks": ["Plane-wave PAW DFT, in periodic amorphous cells of about 72 metal atoms that a learned potential quenched and r²SCAN relaxed. r²SCAN found the structures, and the hybrids are single points there. DD-PBE0 has 1/ε∞ of exact exchange, and HISS is a double range-separated hybrid. \"HSE06, relaxed\" is no single point, but has each structure converged again in HSE06. At each charge DFT relaxed starting structures about the site, and for a full shell that stayed there a learned potential proposed more. The lowest form at the site was taken, which needn't be the lowest in the cell. Where hops were searched, it then settled, step by step, into any lower minimum that it reaches with its electrons kept, either over less than 0.2 eV or, if that minimum is no hop away, by a way no higher than its lowest hop. Values are for the settled form unless they say otherwise. At charge 0 only forms with both H on metals were searched, and others may lie lower. At +2, which was searched less widely, the pair is H₂, or one H on metal with a hydroxyl near it. A formation energy has the Fermi level at the conduction edge, counts O from ½O₂ and H from ½H₂ at rest, and has Kumagai and Oba's correction for a charge's images. A level (q/q′) is the Fermi level at which those charges tie. Levels are counted from the same method's conduction edge in the perfect cell, with its atoms at rest, so a negative one is in the gap and a positive one in the band. A site that has no such form, as one that traps nothing, has no value. Two sites of a cell that give the same values, as where they lead to one form, count once. The methods share their sites, so they can agree on a difference that is only the sites' scatter, and the margin is only about one standard error of a difference. From each method's conduction edge, 29 levels lay on average 0.57 eV higher in r²SCAN than in the RPA with G₀W₀'s edge, and 0.40 higher in HSE06 (19 and 14% of G₀W₀'s gap). DD-PBE0's and HISS's differed from the RPA's by 2 and 5% of it (root mean squares), though their gaps are 17% wider. In a larger sample r²SCAN's offset from the RPA was about 60% greater in Ga₂O₃ than in In-rich films, and HSE06's 35% (from seven and eight levels), so both probably understate a fall in levels with Ga. Shallow forms may ionise in a larger cell, and are commonest in films with little Ga. We found no measured thermodynamic level or formation energy of this defect in an amorphous film, so those and their trends with composition are unchecked. HSE06's gap of amorphous InGaZnO₄ is 21% under measured ones, and DD-PBE0's and HISS's are 8 to 9% over."], "members": [{"member": "In:Ga:Zn = 1:0:1, cooled at 10 K/ps", "note": "Over 4 of 7 sites, with a standard error of about 0.09.", "r²SCAN": 0.29, "HSE06": 0.32, "DD-PBE0": 0.31, "HISS": 0.17}, {"member": "In:Ga:Zn = 5:1:6, cooled at 10 K/ps", "note": "Over 6 of 7 sites, with a standard error of about 0.08.", "r²SCAN": 0.19, "HSE06": 0.24, "DD-PBE0": 0.23, "HISS": 0.17, "HSE06, relaxed": 0.24}, {"member": "In:Ga:Zn = 2:1:3, cooled at 10 K/ps", "note": "Over 5 of 7 sites, with a standard error of about 0.15.", "r²SCAN": 0.19, "HSE06": 0.2, "DD-PBE0": 0.18, "HISS": 0.04, "HSE06, relaxed": 0.22}, {"member": "In:Ga:Zn = 1:1:2, cooled at 30 K/ps", "note": "Over 7 of 8 sites, with a standard error of about 0.07.", "r²SCAN": 0.13, "HSE06": 0.15, "DD-PBE0": 0.11, "HISS": 0.0, "HSE06, relaxed": 0.15}, {"member": "In:Ga:Zn = 0:1:1, cooled at 10 K/ps", "note": "Over 8 of 8 sites, with a standard error of about 0.10.", "r²SCAN": 0.05, "HSE06": 0.1, "DD-PBE0": 0.07, "HISS": 0.02, "HSE06, relaxed": 0.1}], "agreement": {"margin": 0.22, "all methods": {"on_each_member's_sign": {"agree": 0, "disagree": 0, "too_close_to_tell": 5}, "on_each_pair's_order": {"agree": 0, "disagree": 0, "too_close_to_tell": 10}}, "HSE06 against r²SCAN": {"on_each_member's_sign": {"agree": 1, "disagree": 0, "too_close_to_tell": 4}, "on_each_pair's_order": {"agree": 0, "disagree": 0, "too_close_to_tell": 10}, "mean_difference": 0.032, "mean_absolute_difference_as_percent_of_the_mean_size": null, "mean_absolute_difference_in_changes_between_members_as_percent_of_their_mean_size": null}, "DD-PBE0 against r²SCAN": {"on_each_member's_sign": {"agree": 1, "disagree": 0, "too_close_to_tell": 4}, "on_each_pair's_order": {"agree": 1, "disagree": 0, "too_close_to_tell": 9}, "mean_difference": 0.01, "mean_absolute_difference_as_percent_of_the_mean_size": null, "mean_absolute_difference_in_changes_between_members_as_percent_of_their_mean_size": null}, "HISS against r²SCAN": {"on_each_member's_sign": {"agree": 0, "disagree": 0, "too_close_to_tell": 5}, "on_each_pair's_order": {"agree": 0, "disagree": 0, "too_close_to_tell": 10}, "mean_difference": -0.09, "mean_absolute_difference_as_percent_of_the_mean_size": null, "mean_absolute_difference_in_changes_between_members_as_percent_of_their_mean_size": null}, "HSE06, relaxed against r²SCAN": {"on_each_member's_sign": {"agree": 0, "disagree": 0, "too_close_to_tell": 4}, "on_each_pair's_order": {"agree": 0, "disagree": 0, "too_close_to_tell": 6}, "mean_difference": 0.0375, "mean_absolute_difference_as_percent_of_the_mean_size": null, "mean_absolute_difference_in_changes_between_members_as_percent_of_their_mean_size": null}}}, {"quantity": "the mean over sites of the energy of filling the same site's vacancy from H₂, from charge +2 to 0, for each H and with electrons at the conduction edge, in eV", "methods_and_checks": ["Plane-wave PAW DFT, in periodic amorphous cells of about 72 metal atoms that a learned potential quenched and r²SCAN relaxed. r²SCAN found the structures, and the hybrids are single points there. DD-PBE0 has 1/ε∞ of exact exchange, and HISS is a double range-separated hybrid. \"HSE06, relaxed\" is no single point, but has each structure converged again in HSE06. At each charge DFT relaxed starting structures about the site, and for a full shell that stayed there a learned potential proposed more. The lowest form at the site was taken, which needn't be the lowest in the cell. Where hops were searched, it then settled, step by step, into any lower minimum that it reaches with its electrons kept, either over less than 0.2 eV or, if that minimum is no hop away, by a way no higher than its lowest hop. Values are for the settled form unless they say otherwise. At charge 0 only forms with both H on metals were searched, and others may lie lower. At +2, which was searched less widely, the pair is H₂, or one H on metal with a hydroxyl near it. A formation energy has the Fermi level at the conduction edge, counts O from ½O₂ and H from ½H₂ at rest, and has Kumagai and Oba's correction for a charge's images. A level (q/q′) is the Fermi level at which those charges tie. Levels are counted from the same method's conduction edge in the perfect cell, with its atoms at rest, so a negative one is in the gap and a positive one in the band. A site that has no such form, as one that traps nothing, has no value. Two sites of a cell that give the same values, as where they lead to one form, count once. The methods share their sites, so they can agree on a difference that is only the sites' scatter, and the margin is only about one standard error of a difference. From each method's conduction edge, 29 levels lay on average 0.57 eV higher in r²SCAN than in the RPA with G₀W₀'s edge, and 0.40 higher in HSE06 (19 and 14% of G₀W₀'s gap). DD-PBE0's and HISS's differed from the RPA's by 2 and 5% of it (root mean squares), though their gaps are 17% wider. In a larger sample r²SCAN's offset from the RPA was about 60% greater in Ga₂O₃ than in In-rich films, and HSE06's 35% (from seven and eight levels), so both probably understate a fall in levels with Ga. Shallow forms may ionise in a larger cell, and are commonest in films with little Ga. We found no measured thermodynamic level or formation energy of this defect in an amorphous film, so those and their trends with composition are unchecked. HSE06's gap of amorphous InGaZnO₄ is 21% under measured ones, and DD-PBE0's and HISS's are 8 to 9% over."], "members": [{"member": "In:Ga:Zn = 1:0:1, cooled at 10 K/ps", "note": "Over 6 of 7 sites, with a standard error of about 0.11.", "r²SCAN": 0.76, "HSE06": 0.61, "DD-PBE0": 0.31, "HISS": 0.17}, {"member": "In:Ga:Zn = 5:1:6, cooled at 10 K/ps", "note": "Over 6 of 7 sites, with a standard error of about 0.07.", "r²SCAN": 0.52, "HSE06": 0.37, "DD-PBE0": 0.03, "HISS": -0.03, "HSE06, relaxed": 0.33}, {"member": "In:Ga:Zn = 2:1:3, cooled at 10 K/ps", "note": "Over 4 of 7 sites, with a standard error of about 0.12.", "r²SCAN": 0.58, "HSE06": 0.42, "DD-PBE0": 0.06, "HISS": -0.02, "HSE06, relaxed": 0.39}, {"member": "In:Ga:Zn = 1:1:2, cooled at 30 K/ps", "note": "Over 8 of 8 sites, with a standard error of about 0.10.", "r²SCAN": 0.09, "HSE06": -0.14, "DD-PBE0": -0.59, "HISS": -0.61, "HSE06, relaxed": -0.17}, {"member": "In:Ga:Zn = 0:1:1, cooled at 10 K/ps", "note": "Over 8 of 8 sites, with a standard error of about 0.11.", "r²SCAN": -0.32, "HSE06": -0.55, "DD-PBE0": -1.08, "HISS": -0.94, "HSE06, relaxed": -0.56}], "agreement": {"margin": 0.17, "all methods": {"on_each_member's_sign": {"agree": 1, "disagree": 0, "too_close_to_tell": 4}, "on_each_pair's_order": {"agree": 9, "disagree": 0, "too_close_to_tell": 1}}, "HSE06 against r²SCAN": {"on_each_member's_sign": {"agree": 4, "disagree": 0, "too_close_to_tell": 1}, "on_each_pair's_order": {"agree": 9, "disagree": 0, "too_close_to_tell": 1}, "mean_difference": -0.184, "mean_absolute_difference_as_percent_of_the_mean_size": 40.5, "mean_absolute_difference_in_changes_between_members_as_percent_of_their_mean_size": 9.1}, "DD-PBE0 against r²SCAN": {"on_each_member's_sign": {"agree": 2, "disagree": 0, "too_close_to_tell": 3}, "on_each_pair's_order": {"agree": 9, "disagree": 0, "too_close_to_tell": 1}, "mean_difference": -0.58, "mean_absolute_difference_as_percent_of_the_mean_size": 127.8, "mean_absolute_difference_in_changes_between_members_as_percent_of_their_mean_size": 30.6}, "HISS against r²SCAN": {"on_each_member's_sign": {"agree": 1, "disagree": 0, "too_close_to_tell": 4}, "on_each_pair's_order": {"agree": 9, "disagree": 0, "too_close_to_tell": 1}, "mean_difference": -0.612, "mean_absolute_difference_as_percent_of_the_mean_size": 134.8, "mean_absolute_difference_in_changes_between_members_as_percent_of_their_mean_size": 12.5}, "HSE06, relaxed against r²SCAN": {"on_each_member's_sign": {"agree": 3, "disagree": 0, "too_close_to_tell": 1}, "on_each_pair's_order": {"agree": 5, "disagree": 0, "too_close_to_tell": 1}, "mean_difference": -0.22, "mean_absolute_difference_as_percent_of_the_mean_size": 58.3, "mean_absolute_difference_in_changes_between_members_as_percent_of_their_mean_size": 8.3}}}, {"quantity": "the mean over sites of the barrier of the lowest hop found at charge 0 (H moves among the metals), in eV", "methods_and_checks": ["Plane-wave PAW DFT, in periodic amorphous cells of about 72 metal atoms that a learned potential quenched and r²SCAN relaxed. r²SCAN found the structures, and the hybrids are single points there. DD-PBE0 has 1/ε∞ of exact exchange, and HISS is a double range-separated hybrid. \"HSE06, relaxed\" is no single point, but has each structure converged again in HSE06. At each charge DFT relaxed starting structures about the site, and for a full shell that stayed there a learned potential proposed more. The lowest form at the site was taken, which needn't be the lowest in the cell. Where hops were searched, it then settled, step by step, into any lower minimum that it reaches with its electrons kept, either over less than 0.2 eV or, if that minimum is no hop away, by a way no higher than its lowest hop. Values are for the settled form unless they say otherwise. At charge 0 only forms with both H on metals were searched, and others may lie lower. At +2, which was searched less widely, the pair is H₂, or one H on metal with a hydroxyl near it. A hop moves an O or H by over 1.5 Å to another site, or changes what an H is bonded to. It keeps any trapped electrons at every minimum and saddle on its way, and in r²SCAN has a barrier back of at least 0.15 eV. Its barrier is r²SCAN's highest saddle over the start, with no zero-point energy or correction for images. Where it has several, those within 0.1 eV of that one were tested too, and some lower ones, as where its prefactor is large. Its rate adds the waiting time over any of them that lengthens the wait by a quarter or more in some method. An untested one may still be the slowest. A rate is along that one way, and counts no time in any minimum but the start. A hop's end may fall further. A single hop may be undone, so these aren't the activation energies of diffusion. A hop is a site's lowest of its sort in r²SCAN, even where the defect would sooner ionise. A site has no value where none of that sort was converged, and may have none where its search suggests a lower one, so those that have one needn't be typical. Nor has it one in a method in which the hop is shallow, with a filled level at its start or a counted saddle over the conduction edge or within 0.3 eV of it. Two sites of a cell that give the same values, as where they lead to one form, count once. The methods share their sites, so they can agree on a difference that is only the sites' scatter, and the margin is only about one standard error of a difference. Against the RPA at the same structures, 36 barriers of defects with H were on average 12% lower in r²SCAN, and 7 to 8% in HSE06 and DD-PBE0, while HISS's scattered by 12%. For 24 of bare vacancies, the root mean square difference was 5% in HSE06 and DD-PBE0, 10% in r²SCAN and 14% in HISS. Converged again in cells eight times as large, in r²SCAN at the lower cutoff, 61 barriers moved by 0.10 eV (root mean square; 12% of their mean), and most where the defect rearranges the film widely. Nine more had saddles whose filled level lay over r²SCAN's conduction edge or within 0.3 eV of it, and at least four of those ionised. Even with their electrons kept at the defect, the nine fell by 25% on average (17% in HSE06 at those structures), and two by over 75%. We found no measured barrier or rate that is known to be this defect's, so these values are unchecked. Models of films' anneals and transistors' drift that were built on like calculations have missed their tests against measurements."], "members": [{"member": "In:Ga:Zn = 1:0:1, cooled at 10 K/ps", "note": "Over 6 of 7 sites, with a standard error of about 0.08.", "r²SCAN": 0.65, "HSE06": 0.66, "DD-PBE0": 0.66, "HISS": 0.72}, {"member": "In:Ga:Zn = 5:1:6, cooled at 10 K/ps", "note": "Over 6 of 7 sites, with a standard error of about 0.20.", "r²SCAN": 0.69, "HSE06": 0.7, "DD-PBE0": 0.7, "HISS": 0.71, "HSE06, relaxed": 0.7}, {"member": "In:Ga:Zn = 2:1:3, cooled at 10 K/ps", "note": "Over 7 of 7 sites, with a standard error of about 0.23.", "r²SCAN": 0.65, "HSE06": 0.65, "DD-PBE0": 0.65, "HISS": 0.65, "HSE06, relaxed": 0.65}, {"member": "In:Ga:Zn = 1:1:2, cooled at 30 K/ps", "note": "Over 8 of 8 sites, with a standard error of about 0.14. In r²SCAN the defect would probably ionise first at 1 of them.", "r²SCAN": 0.85, "HSE06": 0.92, "DD-PBE0": 0.94, "HISS": 1.03, "HSE06, relaxed": 0.91}, {"member": "In:Ga:Zn = 0:1:1, cooled at 10 K/ps", "note": "Over 7 of 8 sites, with a standard error of about 0.23.", "r²SCAN": 1.01, "HSE06": 1.03, "DD-PBE0": 1.05, "HISS": 1.12, "HSE06, relaxed": 1.03}], "agreement": {"margin": 0.33, "all methods": {"on_each_member's_sign": {"agree": 5, "disagree": 0}, "on_each_pair's_order": {"agree": 2, "disagree": 0, "too_close_to_tell": 8}}, "HSE06 against r²SCAN": {"on_each_member's_sign": {"agree": 5, "disagree": 0}, "on_each_pair's_order": {"agree": 2, "disagree": 0, "too_close_to_tell": 8}, "mean_difference": 0.022, "mean_absolute_difference_as_percent_of_the_mean_size": 2.9, "mean_absolute_difference_in_changes_between_members_as_percent_of_their_mean_size": null}, "DD-PBE0 against r²SCAN": {"on_each_member's_sign": {"agree": 5, "disagree": 0}, "on_each_pair's_order": {"agree": 2, "disagree": 0, "too_close_to_tell": 8}, "mean_difference": 0.03, "mean_absolute_difference_as_percent_of_the_mean_size": 3.9, "mean_absolute_difference_in_changes_between_members_as_percent_of_their_mean_size": null}, "HISS against r²SCAN": {"on_each_member's_sign": {"agree": 5, "disagree": 0}, "on_each_pair's_order": {"agree": 2, "disagree": 0, "too_close_to_tell": 8}, "mean_difference": 0.076, "mean_absolute_difference_as_percent_of_the_mean_size": 9.9, "mean_absolute_difference_in_changes_between_members_as_percent_of_their_mean_size": null}, "HSE06, relaxed against r²SCAN": {"on_each_member's_sign": {"agree": 4, "disagree": 0}, "on_each_pair's_order": {"agree": 1, "disagree": 0, "too_close_to_tell": 5}, "mean_difference": 0.0225, "mean_absolute_difference_as_percent_of_the_mean_size": 2.8, "mean_absolute_difference_in_changes_between_members_as_percent_of_their_mean_size": null}}}, {"quantity": "the mean over sites of log10 of the rate per second of the lowest hop found at charge 0 (H moves among the metals), at 400 °C", "methods_and_checks": ["Plane-wave PAW DFT, in periodic amorphous cells of about 72 metal atoms that a learned potential quenched and r²SCAN relaxed. r²SCAN found the structures, and the hybrids are single points there. DD-PBE0 has 1/ε∞ of exact exchange, and HISS is a double range-separated hybrid. \"HSE06, relaxed\" is no single point, but has each structure converged again in HSE06. At each charge DFT relaxed starting structures about the site, and for a full shell that stayed there a learned potential proposed more. The lowest form at the site was taken, which needn't be the lowest in the cell. Where hops were searched, it then settled, step by step, into any lower minimum that it reaches with its electrons kept, either over less than 0.2 eV or, if that minimum is no hop away, by a way no higher than its lowest hop. Values are for the settled form unless they say otherwise. At charge 0 only forms with both H on metals were searched, and others may lie lower. At +2, which was searched less widely, the pair is H₂, or one H on metal with a hydroxyl near it. A hop moves an O or H by over 1.5 Å to another site, or changes what an H is bonded to. It keeps any trapped electrons at every minimum and saddle on its way, and in r²SCAN has a barrier back of at least 0.15 eV. Its barrier is r²SCAN's highest saddle over the start, with no zero-point energy or correction for images. Where it has several, those within 0.1 eV of that one were tested too, and some lower ones, as where its prefactor is large. Its rate adds the waiting time over any of them that lengthens the wait by a quarter or more in some method. An untested one may still be the slowest. A rate is along that one way, and counts no time in any minimum but the start. A hop's end may fall further. A single hop may be undone, so these aren't the activation energies of diffusion. A hop is a site's lowest of its sort in r²SCAN, even where the defect would sooner ionise. A site has no value where none of that sort was converged, and may have none where its search suggests a lower one, so those that have one needn't be typical. Nor has it one in a method in which the hop is shallow, with a filled level at its start or a counted saddle over the conduction edge or within 0.3 eV of it. Rates are from harmonic transition-state theory with quantum modes and no thermal expansion, times Skodje and Truhlar's tunnelling factor for a parabolic barrier. A prefactor is one saddle's rate divided by exp(−barrier/kT), so it includes the zero-point energy, which the barrier leaves out. Every method's rate has r²SCAN's prefactor, in which any other mode within 15 cm⁻¹ of zero counts as 15. Two sites of a cell that give the same values, as where they lead to one form, count once. The methods share their sites, so they can agree on a difference that is only the sites' scatter, and the margin is only about one standard error of a difference. Against the RPA at the same structures, 36 barriers of defects with H were on average 12% lower in r²SCAN, and 7 to 8% in HSE06 and DD-PBE0, while HISS's scattered by 12%. For 24 of bare vacancies, the root mean square difference was 5% in HSE06 and DD-PBE0, 10% in r²SCAN and 14% in HISS. Converged again in cells eight times as large, in r²SCAN at the lower cutoff, 61 barriers moved by 0.10 eV (root mean square; 12% of their mean), and most where the defect rearranges the film widely. Nine more had saddles whose filled level lay over r²SCAN's conduction edge or within 0.3 eV of it, and at least four of those ionised. Even with their electrons kept at the defect, the nine fell by 25% on average (17% in HSE06 at those structures), and two by over 75%. We found no measured barrier or rate that is known to be this defect's, so these values are unchecked. Models of films' anneals and transistors' drift that were built on like calculations have missed their tests against measurements."], "members": [{"member": "In:Ga:Zn = 1:0:1, cooled at 10 K/ps", "note": "Over 6 of 7 sites, with a standard error of about 0.53.", "r²SCAN": 8.4, "HSE06": 8.4, "DD-PBE0": 8.4, "HISS": 8.1}, {"member": "In:Ga:Zn = 5:1:6, cooled at 10 K/ps", "note": "Over 6 of 7 sites, with a standard error of about 1.49.", "r²SCAN": 7.9, "HSE06": 7.8, "DD-PBE0": 7.8, "HISS": 7.7, "HSE06, relaxed": 7.8}, {"member": "In:Ga:Zn = 2:1:3, cooled at 10 K/ps", "note": "Over 6 of 7 sites, with a standard error of about 1.87. At 1 of the 7 sites the hop is too fast for the theory in some method, and the mean takes its formula's rate all the same, up to kT/h.", "r²SCAN": 7.5, "HSE06": 7.5, "DD-PBE0": 7.5, "HISS": 7.5, "HSE06, relaxed": 7.4}, {"member": "In:Ga:Zn = 1:1:2, cooled at 30 K/ps", "note": "Over 8 of 8 sites, with a standard error of about 1.10. In r²SCAN the defect would probably ionise first at 1 of them.", "r²SCAN": 7.0, "HSE06": 6.6, "DD-PBE0": 6.4, "HISS": 5.8, "HSE06, relaxed": 6.6}, {"member": "In:Ga:Zn = 0:1:1, cooled at 10 K/ps", "note": "Over 7 of 8 sites, with a standard error of about 1.56.", "r²SCAN": 6.0, "HSE06": 5.8, "DD-PBE0": 5.7, "HISS": 5.2, "HSE06, relaxed": 5.8}], "agreement": {"margin": 2.64, "all methods": {"on_each_member's_sign": {"agree": 5, "disagree": 0}, "on_each_pair's_order": {"agree": 0, "disagree": 0, "too_close_to_tell": 10}}, "HSE06 against r²SCAN": {"on_each_member's_sign": {"agree": 5, "disagree": 0}, "on_each_pair's_order": {"agree": 0, "disagree": 0, "too_close_to_tell": 10}, "mean_difference": -0.14, "mean_absolute_difference_as_percent_of_the_mean_size": 1.9, "mean_absolute_difference_in_changes_between_members_as_percent_of_their_mean_size": null}, "DD-PBE0 against r²SCAN": {"on_each_member's_sign": {"agree": 5, "disagree": 0}, "on_each_pair's_order": {"agree": 0, "disagree": 0, "too_close_to_tell": 10}, "mean_difference": -0.2, "mean_absolute_difference_as_percent_of_the_mean_size": 2.7, "mean_absolute_difference_in_changes_between_members_as_percent_of_their_mean_size": null}, "HISS against r²SCAN": {"on_each_member's_sign": {"agree": 5, "disagree": 0}, "on_each_pair's_order": {"agree": 0, "disagree": 0, "too_close_to_tell": 10}, "mean_difference": -0.5, "mean_absolute_difference_as_percent_of_the_mean_size": 6.8, "mean_absolute_difference_in_changes_between_members_as_percent_of_their_mean_size": null}, "HSE06, relaxed against r²SCAN": {"on_each_member's_sign": {"agree": 4, "disagree": 0}, "on_each_pair's_order": {"agree": 0, "disagree": 0, "too_close_to_tell": 6}, "mean_difference": -0.2, "mean_absolute_difference_as_percent_of_the_mean_size": 2.8, "mean_absolute_difference_in_changes_between_members_as_percent_of_their_mean_size": null}}}, {"quantity": "the mean over sites of the barrier of the lowest hop found at charge 0 (from two H on metals to H₂), in eV", "methods_and_checks": ["Plane-wave PAW DFT, in periodic amorphous cells of about 72 metal atoms that a learned potential quenched and r²SCAN relaxed. r²SCAN found the structures, and the hybrids are single points there. DD-PBE0 has 1/ε∞ of exact exchange, and HISS is a double range-separated hybrid. \"HSE06, relaxed\" is no single point, but has each structure converged again in HSE06. At each charge DFT relaxed starting structures about the site, and for a full shell that stayed there a learned potential proposed more. The lowest form at the site was taken, which needn't be the lowest in the cell. Where hops were searched, it then settled, step by step, into any lower minimum that it reaches with its electrons kept, either over less than 0.2 eV or, if that minimum is no hop away, by a way no higher than its lowest hop. Values are for the settled form unless they say otherwise. At charge 0 only forms with both H on metals were searched, and others may lie lower. At +2, which was searched less widely, the pair is H₂, or one H on metal with a hydroxyl near it. A hop moves an O or H by over 1.5 Å to another site, or changes what an H is bonded to. It keeps any trapped electrons at every minimum and saddle on its way, and in r²SCAN has a barrier back of at least 0.15 eV. Its barrier is r²SCAN's highest saddle over the start, with no zero-point energy or correction for images. Where it has several, those within 0.1 eV of that one were tested too, and some lower ones, as where its prefactor is large. Its rate adds the waiting time over any of them that lengthens the wait by a quarter or more in some method. An untested one may still be the slowest. A rate is along that one way, and counts no time in any minimum but the start. A hop's end may fall further. A single hop may be undone, so these aren't the activation energies of diffusion. A hop is a site's lowest of its sort in r²SCAN, even where the defect would sooner ionise. A site has no value where none of that sort was converged, and may have none where its search suggests a lower one, so those that have one needn't be typical. Nor has it one in a method in which the hop is shallow, with a filled level at its start or a counted saddle over the conduction edge or within 0.3 eV of it. Two sites of a cell that give the same values, as where they lead to one form, count once. The methods share their sites, so they can agree on a difference that is only the sites' scatter, and the margin is only about one standard error of a difference. Against the RPA at the same structures, 36 barriers of defects with H were on average 12% lower in r²SCAN, and 7 to 8% in HSE06 and DD-PBE0, while HISS's scattered by 12%. For 24 of bare vacancies, the root mean square difference was 5% in HSE06 and DD-PBE0, 10% in r²SCAN and 14% in HISS. Converged again in cells eight times as large, in r²SCAN at the lower cutoff, 61 barriers moved by 0.10 eV (root mean square; 12% of their mean), and most where the defect rearranges the film widely. Nine more had saddles whose filled level lay over r²SCAN's conduction edge or within 0.3 eV of it, and at least four of those ionised. Even with their electrons kept at the defect, the nine fell by 25% on average (17% in HSE06 at those structures), and two by over 75%. We found no measured barrier or rate that is known to be this defect's, so these values are unchecked. Models of films' anneals and transistors' drift that were built on like calculations have missed their tests against measurements."], "members": [{"member": "In:Ga:Zn = 1:0:1, cooled at 10 K/ps", "note": "Over 4 of 7 sites, with a standard error of about 0.06. In r²SCAN the hop is shallow at 4 of them, where a larger cell would probably lower its barrier.", "HSE06": 1.24, "DD-PBE0": 1.26, "HISS": 1.37, "HSE06, relaxed": 1.24}, {"member": "In:Ga:Zn = 5:1:6, cooled at 10 K/ps", "note": "Over 4 of 7 sites, with a standard error of about 0.10. In r²SCAN the hop is shallow at 1 of them, where a larger cell would probably lower its barrier.", "HSE06": 1.48, "DD-PBE0": 1.51, "HISS": 1.71, "HSE06, relaxed": 1.48}, {"member": "In:Ga:Zn = 1:1:2, cooled at 30 K/ps", "note": "Over 7 of 8 sites, with a standard error of about 0.15. In r²SCAN the defect would probably ionise first at 1 of them.", "r²SCAN": 1.1, "HSE06": 1.2, "DD-PBE0": 1.26, "HISS": 1.43, "HSE06, relaxed": 1.21}, {"member": "In:Ga:Zn = 0:1:1, cooled at 10 K/ps", "note": "Over 7 of 8 sites, with a standard error of about 0.12.", "r²SCAN": 1.36, "HSE06": 1.44, "DD-PBE0": 1.51, "HISS": 1.61, "HSE06, relaxed": 1.44}], "agreement": {"margin": 0.21, "all methods": {"on_each_member's_sign": {"agree": 4, "disagree": 0}, "on_each_pair's_order": {"agree": 2, "disagree": 0, "too_close_to_tell": 4}}, "DD-PBE0 against HSE06": {"on_each_member's_sign": {"agree": 4, "disagree": 0}, "on_each_pair's_order": {"agree": 3, "disagree": 0, "too_close_to_tell": 3}, "mean_difference": 0.045, "mean_absolute_difference_as_percent_of_the_mean_size": 3.4, "mean_absolute_difference_in_changes_between_members_as_percent_of_their_mean_size": null}, "HISS against HSE06": {"on_each_member's_sign": {"agree": 4, "disagree": 0}, "on_each_pair's_order": {"agree": 2, "disagree": 0, "too_close_to_tell": 4}, "mean_difference": 0.19, "mean_absolute_difference_as_percent_of_the_mean_size": 14.2, "mean_absolute_difference_in_changes_between_members_as_percent_of_their_mean_size": null}, "HSE06, relaxed against HSE06": {"on_each_member's_sign": {"agree": 4, "disagree": 0}, "on_each_pair's_order": {"agree": 3, "disagree": 0, "too_close_to_tell": 3}, "mean_difference": 0.0025, "mean_absolute_difference_as_percent_of_the_mean_size": 0.2, "mean_absolute_difference_in_changes_between_members_as_percent_of_their_mean_size": null}, "r²SCAN against HSE06": {"on_each_member's_sign": {"agree": 2, "disagree": 0}, "on_each_pair's_order": {"agree": 1, "disagree": 0}, "mean_difference": -0.09, "mean_absolute_difference_as_percent_of_the_mean_size": 6.8, "mean_absolute_difference_in_changes_between_members_as_percent_of_their_mean_size": 8.3}}}, {"quantity": "the mean over sites of log10 of the rate per second of the lowest hop found at charge 0 (from two H on metals to H₂), at 400 °C", "methods_and_checks": ["Plane-wave PAW DFT, in periodic amorphous cells of about 72 metal atoms that a learned potential quenched and r²SCAN relaxed. r²SCAN found the structures, and the hybrids are single points there. DD-PBE0 has 1/ε∞ of exact exchange, and HISS is a double range-separated hybrid. \"HSE06, relaxed\" is no single point, but has each structure converged again in HSE06. At each charge DFT relaxed starting structures about the site, and for a full shell that stayed there a learned potential proposed more. The lowest form at the site was taken, which needn't be the lowest in the cell. Where hops were searched, it then settled, step by step, into any lower minimum that it reaches with its electrons kept, either over less than 0.2 eV or, if that minimum is no hop away, by a way no higher than its lowest hop. Values are for the settled form unless they say otherwise. At charge 0 only forms with both H on metals were searched, and others may lie lower. At +2, which was searched less widely, the pair is H₂, or one H on metal with a hydroxyl near it. A hop moves an O or H by over 1.5 Å to another site, or changes what an H is bonded to. It keeps any trapped electrons at every minimum and saddle on its way, and in r²SCAN has a barrier back of at least 0.15 eV. Its barrier is r²SCAN's highest saddle over the start, with no zero-point energy or correction for images. Where it has several, those within 0.1 eV of that one were tested too, and some lower ones, as where its prefactor is large. Its rate adds the waiting time over any of them that lengthens the wait by a quarter or more in some method. An untested one may still be the slowest. A rate is along that one way, and counts no time in any minimum but the start. A hop's end may fall further. A single hop may be undone, so these aren't the activation energies of diffusion. A hop is a site's lowest of its sort in r²SCAN, even where the defect would sooner ionise. A site has no value where none of that sort was converged, and may have none where its search suggests a lower one, so those that have one needn't be typical. Nor has it one in a method in which the hop is shallow, with a filled level at its start or a counted saddle over the conduction edge or within 0.3 eV of it. Rates are from harmonic transition-state theory with quantum modes and no thermal expansion, times Skodje and Truhlar's tunnelling factor for a parabolic barrier. A prefactor is one saddle's rate divided by exp(−barrier/kT), so it includes the zero-point energy, which the barrier leaves out. Every method's rate has r²SCAN's prefactor, in which any other mode within 15 cm⁻¹ of zero counts as 15. Two sites of a cell that give the same values, as where they lead to one form, count once. The methods share their sites, so they can agree on a difference that is only the sites' scatter, and the margin is only about one standard error of a difference. Against the RPA at the same structures, 36 barriers of defects with H were on average 12% lower in r²SCAN, and 7 to 8% in HSE06 and DD-PBE0, while HISS's scattered by 12%. For 24 of bare vacancies, the root mean square difference was 5% in HSE06 and DD-PBE0, 10% in r²SCAN and 14% in HISS. Converged again in cells eight times as large, in r²SCAN at the lower cutoff, 61 barriers moved by 0.10 eV (root mean square; 12% of their mean), and most where the defect rearranges the film widely. Nine more had saddles whose filled level lay over r²SCAN's conduction edge or within 0.3 eV of it, and at least four of those ionised. Even with their electrons kept at the defect, the nine fell by 25% on average (17% in HSE06 at those structures), and two by over 75%. We found no measured barrier or rate that is known to be this defect's, so these values are unchecked. Models of films' anneals and transistors' drift that were built on like calculations have missed their tests against measurements."], "members": [{"member": "In:Ga:Zn = 1:0:1, cooled at 10 K/ps", "note": "Over 4 of 7 sites, with a standard error of about 0.55. In r²SCAN the hop is shallow at 4 of them, where a larger cell would probably lower its barrier.", "HSE06": 3.8, "DD-PBE0": 3.7, "HISS": 2.9, "HSE06, relaxed": 3.8}, {"member": "In:Ga:Zn = 5:1:6, cooled at 10 K/ps", "note": "Over 4 of 7 sites, with a standard error of about 0.84. In r²SCAN the hop is shallow at 1 of them, where a larger cell would probably lower its barrier.", "HSE06": 3.0, "DD-PBE0": 2.8, "HISS": 1.3, "HSE06, relaxed": 3.0}, {"member": "In:Ga:Zn = 1:1:2, cooled at 30 K/ps", "note": "Over 7 of 8 sites, with a standard error of about 0.88. In r²SCAN the defect would probably ionise first at 1 of them.", "r²SCAN": 5.6, "HSE06": 4.9, "DD-PBE0": 4.4, "HISS": 3.2, "HSE06, relaxed": 4.8}, {"member": "In:Ga:Zn = 0:1:1, cooled at 10 K/ps", "note": "Over 7 of 8 sites, with a standard error of about 0.96.", "r²SCAN": 3.9, "HSE06": 3.3, "DD-PBE0": 2.8, "HISS": 2.0, "HSE06, relaxed": 3.3}], "agreement": {"margin": 1.36, "all methods": {"on_each_member's_sign": {"agree": 3, "disagree": 0, "too_close_to_tell": 1}, "on_each_pair's_order": {"agree": 1, "disagree": 0, "too_close_to_tell": 5}}, "DD-PBE0 against HSE06": {"on_each_member's_sign": {"agree": 4, "disagree": 0}, "on_each_pair's_order": {"agree": 2, "disagree": 0, "too_close_to_tell": 4}, "mean_difference": -0.325, "mean_absolute_difference_as_percent_of_the_mean_size": 8.7, "mean_absolute_difference_in_changes_between_members_as_percent_of_their_mean_size": null}, "HISS against HSE06": {"on_each_member's_sign": {"agree": 3, "disagree": 0, "too_close_to_tell": 1}, "on_each_pair's_order": {"agree": 1, "disagree": 0, "too_close_to_tell": 5}, "mean_difference": -1.4, "mean_absolute_difference_as_percent_of_the_mean_size": 37.3, "mean_absolute_difference_in_changes_between_members_as_percent_of_their_mean_size": null}, "HSE06, relaxed against HSE06": {"on_each_member's_sign": {"agree": 4, "disagree": 0}, "on_each_pair's_order": {"agree": 2, "disagree": 0, "too_close_to_tell": 4}, "mean_difference": -0.025, "mean_absolute_difference_as_percent_of_the_mean_size": 0.7, "mean_absolute_difference_in_changes_between_members_as_percent_of_their_mean_size": null}, "r²SCAN against HSE06": {"on_each_member's_sign": {"agree": 2, "disagree": 0}, "on_each_pair's_order": {"agree": 1, "disagree": 0}, "mean_difference": 0.65, "mean_absolute_difference_as_percent_of_the_mean_size": 15.9, "mean_absolute_difference_in_changes_between_members_as_percent_of_their_mean_size": 6.2}}}, {"quantity": "the mean over sites of the barrier of the lowest hop found at charge 0 (from two H on metals to one H on metal and a hydroxyl), in eV", "methods_and_checks": ["Plane-wave PAW DFT, in periodic amorphous cells of about 72 metal atoms that a learned potential quenched and r²SCAN relaxed. r²SCAN found the structures, and the hybrids are single points there. DD-PBE0 has 1/ε∞ of exact exchange, and HISS is a double range-separated hybrid. \"HSE06, relaxed\" is no single point, but has each structure converged again in HSE06. At each charge DFT relaxed starting structures about the site, and for a full shell that stayed there a learned potential proposed more. The lowest form at the site was taken, which needn't be the lowest in the cell. Where hops were searched, it then settled, step by step, into any lower minimum that it reaches with its electrons kept, either over less than 0.2 eV or, if that minimum is no hop away, by a way no higher than its lowest hop. Values are for the settled form unless they say otherwise. At charge 0 only forms with both H on metals were searched, and others may lie lower. At +2, which was searched less widely, the pair is H₂, or one H on metal with a hydroxyl near it. A hop moves an O or H by over 1.5 Å to another site, or changes what an H is bonded to. It keeps any trapped electrons at every minimum and saddle on its way, and in r²SCAN has a barrier back of at least 0.15 eV. Its barrier is r²SCAN's highest saddle over the start, with no zero-point energy or correction for images. Where it has several, those within 0.1 eV of that one were tested too, and some lower ones, as where its prefactor is large. Its rate adds the waiting time over any of them that lengthens the wait by a quarter or more in some method. An untested one may still be the slowest. A rate is along that one way, and counts no time in any minimum but the start. A hop's end may fall further. A single hop may be undone, so these aren't the activation energies of diffusion. A hop is a site's lowest of its sort in r²SCAN, even where the defect would sooner ionise. A site has no value where none of that sort was converged, and may have none where its search suggests a lower one, so those that have one needn't be typical. Nor has it one in a method in which the hop is shallow, with a filled level at its start or a counted saddle over the conduction edge or within 0.3 eV of it. Two sites of a cell that give the same values, as where they lead to one form, count once. The methods share their sites, so they can agree on a difference that is only the sites' scatter, and the margin is only about one standard error of a difference. Against the RPA at the same structures, 36 barriers of defects with H were on average 12% lower in r²SCAN, and 7 to 8% in HSE06 and DD-PBE0, while HISS's scattered by 12%. For 24 of bare vacancies, the root mean square difference was 5% in HSE06 and DD-PBE0, 10% in r²SCAN and 14% in HISS. Converged again in cells eight times as large, in r²SCAN at the lower cutoff, 61 barriers moved by 0.10 eV (root mean square; 12% of their mean), and most where the defect rearranges the film widely. Nine more had saddles whose filled level lay over r²SCAN's conduction edge or within 0.3 eV of it, and at least four of those ionised. Even with their electrons kept at the defect, the nine fell by 25% on average (17% in HSE06 at those structures), and two by over 75%. We found no measured barrier or rate that is known to be this defect's, so these values are unchecked. Models of films' anneals and transistors' drift that were built on like calculations have missed their tests against measurements."], "members": [{"member": "In:Ga:Zn = 1:0:1, cooled at 10 K/ps", "note": "Over 4 of 7 sites, with a standard error of about 0.33. In r²SCAN the hop is shallow at 3 of them, where a larger cell would probably lower its barrier.", "HSE06": 1.04, "DD-PBE0": 1.06, "HISS": 1.21, "HSE06, relaxed": 1.04}, {"member": "In:Ga:Zn = 5:1:6, cooled at 10 K/ps", "note": "Over 6 of 7 sites, with a standard error of about 0.09. In r²SCAN the hop is shallow at 2 of them, where a larger cell would probably lower its barrier.", "HSE06": 1.31, "DD-PBE0": 1.33, "HISS": 1.51, "HSE06, relaxed": 1.31}, {"member": "In:Ga:Zn = 2:1:3, cooled at 10 K/ps", "note": "Over 6 of 7 sites, with a standard error of about 0.15. In r²SCAN the hop is shallow at 2 of them, where a larger cell would probably lower its barrier.", "HSE06": 1.11, "DD-PBE0": 1.13, "HISS": 1.31, "HSE06, relaxed": 1.11}, {"member": "In:Ga:Zn = 1:1:2, cooled at 30 K/ps", "note": "Over 7 of 8 sites, with a standard error of about 0.17. In r²SCAN the defect would probably ionise first at 1 of them.", "r²SCAN": 1.03, "HSE06": 1.1, "DD-PBE0": 1.15, "HISS": 1.32, "HSE06, relaxed": 1.11}, {"member": "In:Ga:Zn = 0:1:1, cooled at 10 K/ps", "note": "Over 5 of 8 sites, with a standard error of about 0.05.", "r²SCAN": 1.46, "HSE06": 1.49, "DD-PBE0": 1.55, "HISS": 1.67, "HSE06, relaxed": 1.49}], "agreement": {"margin": 0.46, "all methods": {"on_each_member's_sign": {"agree": 5, "disagree": 0}, "on_each_pair's_order": {"agree": 0, "disagree": 0, "too_close_to_tell": 10}}, "DD-PBE0 against HSE06": {"on_each_member's_sign": {"agree": 5, "disagree": 0}, "on_each_pair's_order": {"agree": 0, "disagree": 0, "too_close_to_tell": 10}, "mean_difference": 0.034, "mean_absolute_difference_as_percent_of_the_mean_size": 2.8, "mean_absolute_difference_in_changes_between_members_as_percent_of_their_mean_size": null}, "HISS against HSE06": {"on_each_member's_sign": {"agree": 5, "disagree": 0}, "on_each_pair's_order": {"agree": 0, "disagree": 0, "too_close_to_tell": 10}, "mean_difference": 0.194, "mean_absolute_difference_as_percent_of_the_mean_size": 16.0, "mean_absolute_difference_in_changes_between_members_as_percent_of_their_mean_size": null}, "HSE06, relaxed against HSE06": {"on_each_member's_sign": {"agree": 5, "disagree": 0}, "on_each_pair's_order": {"agree": 0, "disagree": 0, "too_close_to_tell": 10}, "mean_difference": 0.002, "mean_absolute_difference_as_percent_of_the_mean_size": 0.2, "mean_absolute_difference_in_changes_between_members_as_percent_of_their_mean_size": null}, "r²SCAN against HSE06": {"on_each_member's_sign": {"agree": 2, "disagree": 0}, "on_each_pair's_order": {"agree": 0, "disagree": 0, "too_close_to_tell": 1}, "mean_difference": -0.05, "mean_absolute_difference_as_percent_of_the_mean_size": 3.9, "mean_absolute_difference_in_changes_between_members_as_percent_of_their_mean_size": null}}}, {"quantity": "the mean over sites of log10 of the rate per second of the lowest hop found at charge 0 (from two H on metals to one H on metal and a hydroxyl), at 400 °C", "methods_and_checks": ["Plane-wave PAW DFT, in periodic amorphous cells of about 72 metal atoms that a learned potential quenched and r²SCAN relaxed. r²SCAN found the structures, and the hybrids are single points there. DD-PBE0 has 1/ε∞ of exact exchange, and HISS is a double range-separated hybrid. \"HSE06, relaxed\" is no single point, but has each structure converged again in HSE06. At each charge DFT relaxed starting structures about the site, and for a full shell that stayed there a learned potential proposed more. The lowest form at the site was taken, which needn't be the lowest in the cell. Where hops were searched, it then settled, step by step, into any lower minimum that it reaches with its electrons kept, either over less than 0.2 eV or, if that minimum is no hop away, by a way no higher than its lowest hop. Values are for the settled form unless they say otherwise. At charge 0 only forms with both H on metals were searched, and others may lie lower. At +2, which was searched less widely, the pair is H₂, or one H on metal with a hydroxyl near it. A hop moves an O or H by over 1.5 Å to another site, or changes what an H is bonded to. It keeps any trapped electrons at every minimum and saddle on its way, and in r²SCAN has a barrier back of at least 0.15 eV. Its barrier is r²SCAN's highest saddle over the start, with no zero-point energy or correction for images. Where it has several, those within 0.1 eV of that one were tested too, and some lower ones, as where its prefactor is large. Its rate adds the waiting time over any of them that lengthens the wait by a quarter or more in some method. An untested one may still be the slowest. A rate is along that one way, and counts no time in any minimum but the start. A hop's end may fall further. A single hop may be undone, so these aren't the activation energies of diffusion. A hop is a site's lowest of its sort in r²SCAN, even where the defect would sooner ionise. A site has no value where none of that sort was converged, and may have none where its search suggests a lower one, so those that have one needn't be typical. Nor has it one in a method in which the hop is shallow, with a filled level at its start or a counted saddle over the conduction edge or within 0.3 eV of it. Rates are from harmonic transition-state theory with quantum modes and no thermal expansion, times Skodje and Truhlar's tunnelling factor for a parabolic barrier. A prefactor is one saddle's rate divided by exp(−barrier/kT), so it includes the zero-point energy, which the barrier leaves out. Every method's rate has r²SCAN's prefactor, in which any other mode within 15 cm⁻¹ of zero counts as 15. Two sites of a cell that give the same values, as where they lead to one form, count once. The methods share their sites, so they can agree on a difference that is only the sites' scatter, and the margin is only about one standard error of a difference. Against the RPA at the same structures, 36 barriers of defects with H were on average 12% lower in r²SCAN, and 7 to 8% in HSE06 and DD-PBE0, while HISS's scattered by 12%. For 24 of bare vacancies, the root mean square difference was 5% in HSE06 and DD-PBE0, 10% in r²SCAN and 14% in HISS. Converged again in cells eight times as large, in r²SCAN at the lower cutoff, 61 barriers moved by 0.10 eV (root mean square; 12% of their mean), and most where the defect rearranges the film widely. Nine more had saddles whose filled level lay over r²SCAN's conduction edge or within 0.3 eV of it, and at least four of those ionised. Even with their electrons kept at the defect, the nine fell by 25% on average (17% in HSE06 at those structures), and two by over 75%. We found no measured barrier or rate that is known to be this defect's, so these values are unchecked. Models of films' anneals and transistors' drift that were built on like calculations have missed their tests against measurements."], "members": [{"member": "In:Ga:Zn = 1:0:1, cooled at 10 K/ps", "note": "Over 4 of 7 sites, with a standard error of about 2.45. In r²SCAN the hop is shallow at 3 of them, where a larger cell would probably lower its barrier.", "HSE06": 5.6, "DD-PBE0": 5.4, "HISS": 4.3, "HSE06, relaxed": 5.6}, {"member": "In:Ga:Zn = 5:1:6, cooled at 10 K/ps", "note": "Over 6 of 7 sites, with a standard error of about 0.67. In r²SCAN the hop is shallow at 2 of them, where a larger cell would probably lower its barrier.", "HSE06": 4.2, "DD-PBE0": 4.1, "HISS": 2.7, "HSE06, relaxed": 4.3}, {"member": "In:Ga:Zn = 2:1:3, cooled at 10 K/ps", "note": "Over 6 of 7 sites, with a standard error of about 1.04. In r²SCAN the hop is shallow at 2 of them, where a larger cell would probably lower its barrier.", "HSE06": 5.4, "DD-PBE0": 5.3, "HISS": 3.9, "HSE06, relaxed": 5.4}, {"member": "In:Ga:Zn = 1:1:2, cooled at 30 K/ps", "note": "Over 7 of 8 sites, with a standard error of about 1.19. In r²SCAN the defect would probably ionise first at 1 of them.", "r²SCAN": 6.1, "HSE06": 5.5, "DD-PBE0": 5.2, "HISS": 3.9, "HSE06, relaxed": 5.5}, {"member": "In:Ga:Zn = 0:1:1, cooled at 10 K/ps", "note": "Over 5 of 8 sites, with a standard error of about 0.28.", "r²SCAN": 2.9, "HSE06": 2.6, "DD-PBE0": 2.1, "HISS": 1.2, "HSE06, relaxed": 2.6}], "agreement": {"margin": 3.46, "all methods": {"on_each_member's_sign": {"agree": 3, "disagree": 0, "too_close_to_tell": 2}, "on_each_pair's_order": {"agree": 0, "disagree": 0, "too_close_to_tell": 10}}, "DD-PBE0 against HSE06": {"on_each_member's_sign": {"agree": 4, "disagree": 0, "too_close_to_tell": 1}, "on_each_pair's_order": {"agree": 0, "disagree": 0, "too_close_to_tell": 10}, "mean_difference": -0.24, "mean_absolute_difference_as_percent_of_the_mean_size": 5.2, "mean_absolute_difference_in_changes_between_members_as_percent_of_their_mean_size": null}, "HISS against HSE06": {"on_each_member's_sign": {"agree": 3, "disagree": 0, "too_close_to_tell": 2}, "on_each_pair's_order": {"agree": 0, "disagree": 0, "too_close_to_tell": 10}, "mean_difference": -1.46, "mean_absolute_difference_as_percent_of_the_mean_size": 31.3, "mean_absolute_difference_in_changes_between_members_as_percent_of_their_mean_size": null}, "HSE06, relaxed against HSE06": {"on_each_member's_sign": {"agree": 4, "disagree": 0, "too_close_to_tell": 1}, "on_each_pair's_order": {"agree": 0, "disagree": 0, "too_close_to_tell": 10}, "mean_difference": 0.02, "mean_absolute_difference_as_percent_of_the_mean_size": 0.4, "mean_absolute_difference_in_changes_between_members_as_percent_of_their_mean_size": null}, "r²SCAN against HSE06": {"on_each_member's_sign": {"agree": 1, "disagree": 0, "too_close_to_tell": 1}, "on_each_pair's_order": {"agree": 0, "disagree": 0, "too_close_to_tell": 1}, "mean_difference": 0.45, "mean_absolute_difference_as_percent_of_the_mean_size": 11.1, "mean_absolute_difference_in_changes_between_members_as_percent_of_their_mean_size": null}}}]}